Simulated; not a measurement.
{"film": "organosilicate glass (SiCOH) with CH₂ as a quarter of its bridges", "gas": "HCl", "method": "Plane-wave PAW DFT in VASP 6.6.1, at Γ, in fixed periodic cells with one neutral molecule or atom of the gas. The learned potential PET-MAD-S 1.6, with D3, proposed the sites and paths, and chose the optimiser's steps. Any structure here was then relaxed on r²SCAN+rVV10's own forces, with a cutoff of 400 eV and VASP's standard PAW datasets for most non-metals. Those settings also gave the vibrations, and leave multiple bonds such as N₂'s about 1% too long. Energies are single points at those structures, with more accurate datasets and a cutoff of 600 eV, in r²SCAN+rVV10, rev-vdW-DF2, PBE0-D3(BJ) and r²SCAN. The last lacks long-range dispersion, and any of them may prefer another site or path than the first's. Spin is assumed to be absent. Energies have no zero-point or thermal term, unless they say so.", "cells": "The film is modelled by 5 periodic cells, with no surface, which were chosen from 12 for a low energy and a wide gap. Each was built from chosen groups, with no dangling bond, by Wooten, Winer and Weaire's bond switching on our own rough springs, at a chosen 1.75 g/cm³, so its chemistry is assumed, and a deposited film has more defects. The learned potential PET-MAD-S 1.6 then relaxed each, with or without a brief anneal, and kept whichever of 50 or more local disturbances lowered it, and r²SCAN+rVV10 relaxed it to zero stress. This case tried 5 of them, with their atoms relaxed again in VASP.", "check_against_measurements": "This case has no verdict of its own. r²SCAN+rVV10's medians, with zero-point energy, were compared with measurements by marks that were set beforehand. Plain, melt-quenched amorphous SiO₂ passes, against silica glass. For He, Ne, H₂, O₂, Ar and N₂ the barriers to diffusion are off by 0.11 eV (14%) on average, and the permeabilities, at 200 to 1,000 °C, by a factor of 5. With Kr too, the permeabilities' activation energies are off by 0.16 eV (19%). Ar's barriers are too high, and O₂'s and N₂'s too low. SiO₂ of ordinary density that was built by bond switching is too open: its permeabilities are about 30 times too high, and their activation energies just miss their mark of 25%. A looser set of four barriers to diffusion, whose real films may differ from these cells, is off by 44%, and misses its mark of 35%. He's in amorphous ZrSiO₄ is within 1%, and water's is too low by under 10% in SiO₂ and by about a quarter in porous SiCOH, but H₂'s in hydrogenated carbon is six times too high. Against membranes that probably have pores or defects, with no mark, the activation energies of He and H₂ in SiC:H are six to eight times too high, and in the most methylated SiCOH, He's is about 20% too high and CO₂'s a third of the measured one. So a deposited film may pass a gas far more easily than these cells do.", "known_errors": "These are of the barrier to permeation in r²SCAN+rVV10, with percentages of the values' mean size. A case's cells scatter by 0.42 eV (37%) on average, as a standard deviation, so a median of five is itself rough. In cells of 22 films, nearly all of light elements, eight k-points or single points in a second code (our DFT code) each moved it by under 0.01 eV (under 1%) on average. Relaxing at the final settings moved it by 0.02 eV (1%), mostly through one cell that fell by a fifth. In the learned potential, eight copies of the cell with one molecule lowered it by 0.04 eV (3%) on average, and by up to 0.12 eV, in the 20 that converged. A harder search from another seed gave the same value, to 0.03 eV, in 24 of 28 cells, a lower one in two, a higher one in one, and no path in one. ", "film_alone": {"atoms_in_a_cell": {"Si": 32, "C": 16, "O": 48, "H": 32}, "density_g_per_cm3": 1.84, "median_gap_at_Γ_eV": {"r²SCAN+rVV10": 5.43, "rev-vdW-DF2": 4.61, "PBE0-D3(BJ)": 7.08, "r²SCAN": 5.59}}, "definitions": "A cell's path is the lowest that was found on which the gas can go on without end, in any one direction, through the periodic film. A window is a narrow place between two voids, and a top is a maximum of the energy along a path. The barrier to permeation is the highest top's energy minus the free gas's, and is negative where the whole path lies below that. The barrier to diffusion is that top's energy minus the cell's lowest site's, for a gas that has come to equilibrium among the sites. The gas has to stay whole, with no new covalent bond, though it may bind to a metal's ion, and H₂O, NH₃, HF and H₂ to any cation. Nothing here includes pinholes, cracks, grain boundaries, pores wider than a cell or transport after a reaction, any of which can carry far more in a real film. The potential searched the windows, dropping any hop in which the gas reacts, and it alone shows that a path joins up. DFT converged those of its tops that could be the highest, and their rivals, and then relaxed to both sides of the highest. A ring is a loop of the film's bonds at that top. The gas is followed in straight lines from the top to the minima on both sides, and may cross the smallest ring well before or after the top, which counts only if that ring is still whole. A larger ring is also named if one was found around the gas at the top. A top's lowest vibration is taken for the one along the path, and is left out. The gas's vibrations are harmonic, with the film held. One whose force constant is negative or under 0.05 eV/Å² is listed as soft, and is raised to that wherever it's used. The film's strain energy is that of its atoms as they stand, with the gas taken away, minus the relaxed film's. Two of the film's atoms count as bonded up to 0.33 Å beyond their covalent radii's sum, but not a metal to a metal, Si or Ge, nor two cations that only share an edge. A bond is listed as broken or made only if their distance also changes by more than 0.5 Å.", "cells_with_a_value": 5, "doubts": ["Some of these results are doubtful; see the notes after them."], "median_barrier_to_permeation_eV": {"r²SCAN+rVV10": 0.63, "rev-vdW-DF2": 0.8, "PBE0-D3(BJ)": 0.63, "r²SCAN": 0.91}, "methods_with_dispersion_agree_on_that": {"on_the_sign": true, "spread_eV": 0.17, "as_a_percent_of_r²SCAN+rVV10's": 27}, "median_barrier_to_diffusion_eV": {"r²SCAN+rVV10": 1.1, "rev-vdW-DF2": 1.24, "PBE0-D3(BJ)": 1.1, "r²SCAN": 1.13}, "r²SCAN+rVV10's_medians_with_the_gas's_zero-point_energy_eV": {"permeation": 0.69, "diffusion": 1.11}, "rough_permeability": {"about": "By transition-state theory at each cell's highest top alone: (kT/h) × (q_top/q_gas) × exp(−E/kT) × L²/(3V) ÷ RT. E is the barrier to permeation with no zero-point energy, L the path's repeat and V the cell's volume. q_top is the partition function of the gas's vibrations there, less the lowest, and q_gas the free ideal gas's in a unit volume, both from the bottoms of their wells. Every method takes r²SCAN+rVV10's vibrations. For a dilute gas, the flux through a film is this times the difference in pressure, divided by the thickness. It leaves out other paths and tops, tunnelling, the film's own motion and any change in the film on heating. It's therefore uncertain by a power of ten at best, and by many where the barrier is high, the film is cold or the cells differ. At 25 °C the median cell's lowest site would be half full at about 1e4 Pa, above which the gas isn't dilute and this may not hold.", "median_log10_of_mol_per_m_s_Pa": {"25 °C": {"r²SCAN+rVV10": -26.5, "rev-vdW-DF2": -29.3, "PBE0-D3(BJ)": -26.5, "r²SCAN": -31.2}, "200 °C": {"r²SCAN+rVV10": -22.2, "rev-vdW-DF2": -24.0, "PBE0-D3(BJ)": -22.2, "r²SCAN": -25.2}, "400 °C": {"r²SCAN+rVV10": -20.0, "rev-vdW-DF2": -21.3, "PBE0-D3(BJ)": -20.0, "r²SCAN": -22.1}}, "r²SCAN+rVV10's_in_each_cell": {"25 °C": [-35.2, -26.5, -19.7, -24.1, -34.3], "200 °C": [-27.9, -22.2, -18.0, -20.9, -27.4], "400 °C": [-24.2, -20.0, -17.1, -19.2, -23.9]}}, "by_cell": {"cell 1": {"search": "The potential tried 73 windows and relaxed 34 hops among 39 sites, in 24,435 force calls. The path repeats after 12.0 Å. DFT was run at 1 of its 6 tops, and at 2 of rival paths.", "highest_top": {"energy_above_the_free_gas_eV": {"r²SCAN+rVV10": 1.11, "rev-vdW-DF2": 1.21, "PBE0-D3(BJ)": 1.05, "r²SCAN": 1.34}, "r²SCAN+rVV10": {"it_is": "the highest of a few structures that were relaxed across the path, as no saddle converged near the proposed one", "zero-point_energy_above_the_free_gas's_eV": 0.07, "gas's_wavenumbers_per_cm": [130, 230, 520, 670, 2490], "gas's_bonds_Å": [1.308], "nearest_contacts_Å": "H···O 1.71, Cl···H 2.29, Cl···H 2.43, Cl···H 2.47, H···Si 2.54, H···Si 2.62", "gas's_Bader_charge": -0.04, "from_its_centre_to_the_untouched_film's_nearest_atom_Å": 1.3, "film's_largest_move_Å": "H 1.59", "film's_strain_energy_eV": 0.97, "film's_bonds_changed": "none", "gas's_atoms_from_its_centre_Å": "Cl 0.00 -0.03 0.02; H 0.00 1.09 -0.65", "film's_atoms_within_4_Å_of_that_centre": "H 2.27 0.29 -0.15; H -0.04 -1.23 2.12; H -2.38 -0.57 -0.33; H -2.51 0.58 0.99; O 0.44 2.49 -1.54; C -2.89 -0.37 0.61; C 2.77 0.70 -1.03; C -0.66 -2.13 2.10; H 0.66 2.27 2.16; Si 2.10 2.38 -1.32; O 0.16 0.74 -3.38; Si -2.46 -1.77 1.74; O 1.50 -3.28 0.41; Si 0.05 -3.52 1.08; Si -0.29 2.24 -2.99; Si 3.16 -0.68 -2.20; O -0.89 -3.80 -0.24; O 2.86 -2.16 -1.58; H 3.76 0.97 -0.64"}}, "barrier_to_diffusion_eV": {"r²SCAN+rVV10": 1.62, "rev-vdW-DF2": 1.71, "PBE0-D3(BJ)": 1.54, "r²SCAN": 1.61}, "the_step_across_that_top_in_r²SCAN+rVV10": {"gas's_move_Å": 4.9, "film's_largest_move_Å": 0.8, "smallest_ring_found_that_the_gas_passes_through": "Si₉C₃O₆", "larger_ring_found_around_the_gas_at_the_top": "Si₁₀C₃O₇", "top_above_the_minima_on_its_two_sides,_at_the_relaxations'_settings_eV": [1.15, 1.03]}}, "cell 2": {"search": "The potential tried 71 windows and relaxed 35 hops among 40 sites, in 27,406 force calls. The path repeats after 16.3 Å. DFT was run at 1 of its 6 tops, and at 2 of rival paths.", "highest_top": {"energy_above_the_free_gas_eV": {"r²SCAN+rVV10": 0.63, "rev-vdW-DF2": 0.8, "PBE0-D3(BJ)": 0.63, "r²SCAN": 0.91}, "r²SCAN+rVV10": {"it_is": "the highest of a few structures that were relaxed across the path, as no saddle converged near the proposed one", "zero-point_energy_above_the_free_gas's_eV": 0.06, "gas's_wavenumbers_per_cm": [110, 200, 350, 600, 2680], "gas's_bonds_Å": [1.295], "nearest_contacts_Å": "H···O 1.87, H···O 2.57, H···Si 2.65, H···H 2.66, H···O 2.73, Cl···H 2.75", "gas's_Bader_charge": 0.0, "from_its_centre_to_the_untouched_film's_nearest_atom_Å": 2.11, "film's_largest_move_Å": "H 0.97", "film's_strain_energy_eV": 0.62, "film's_bonds_changed": "none", "gas's_atoms_from_its_centre_Å": "Cl 0.01 0.03 0.00; H -0.28 -1.22 -0.09", "film's_atoms_within_4_Å_of_that_centre": "H 1.97 1.96 -0.09; H 2.36 -1.48 -0.38; O 1.54 0.60 2.29; O -2.64 -0.75 -0.97; O -1.01 0.56 -2.69; Si 2.18 -0.87 1.96; O -1.20 -2.85 -0.19; O 1.07 -2.06 2.13; C 3.04 -1.00 0.34; Si -2.30 -0.43 -2.54; H -2.59 -1.19 1.97; Si -2.75 -2.19 -0.22; H -2.42 2.22 1.28; C 2.88 1.99 -0.70; O 1.45 1.43 -3.08; Si 0.05 1.07 -3.78; Si 3.91 0.45 -0.44; H -0.88 -2.25 -3.18"}}, "barrier_to_diffusion_eV": {"r²SCAN+rVV10": 1.1, "rev-vdW-DF2": 1.24, "PBE0-D3(BJ)": 1.1, "r²SCAN": 1.13}, "the_step_across_that_top_in_r²SCAN+rVV10": {"gas's_move_Å": 6.0, "film's_largest_move_Å": 1.6, "smallest_ring_found_that_the_gas_passes_through": "Si₈C₂O₆", "larger_ring_found_around_the_gas_at_the_top": "Si₉C₃O₆", "top_above_the_minima_on_its_two_sides,_at_the_relaxations'_settings_eV": [0.89, 0.6]}}, "cell 3": {"search": "The potential tried 71 windows and relaxed 23 hops among 49 sites, in 19,637 force calls. The path repeats after 12.0 Å. DFT was run at 2 of its 6 tops, and at 2 of rival paths.", "highest_top": {"energy_above_the_free_gas_eV": {"r²SCAN+rVV10": 0.22, "rev-vdW-DF2": 0.3, "PBE0-D3(BJ)": 0.27, "r²SCAN": 0.49}, "r²SCAN+rVV10": {"it_is": "a structure that was relaxed across the path, where the energy was still rising", "zero-point_energy_above_the_free_gas's_eV": 0.06, "gas's_wavenumbers_per_cm": [110, 200, 280, 520, 2740], "gas's_bonds_Å": [1.294], "nearest_contacts_Å": "H···O 1.89, H···H 2.32, H···O 2.49, H···Si 2.54, Cl···H 2.59, H···Si 2.60", "gas's_Bader_charge": -0.02, "from_its_centre_to_the_untouched_film's_nearest_atom_Å": 2.03, "film's_largest_move_Å": "H 0.62", "film's_strain_energy_eV": 0.18, "film's_bonds_changed": "none", "gas's_atoms_from_its_centre_Å": "Cl 0.03 0.01 -0.02; H -1.07 -0.32 0.58", "film's_atoms_within_4_Å_of_that_centre": "H 1.61 0.49 1.98; O 2.53 0.63 -1.19; H 1.88 -2.24 0.02; O -2.77 -0.97 0.09; O -2.50 1.69 0.29; H -0.96 -2.18 1.94; C 2.65 0.59 1.67; Si 2.85 1.61 0.12; O -1.34 -2.63 -1.44; Si -3.22 0.49 -0.53; Si -2.26 -2.53 -0.11; O 1.89 2.92 0.13; C 2.92 -1.93 -0.11; O -2.79 0.57 -2.08; Si 3.02 -0.87 -1.59; O -0.63 3.58 0.15; C -1.40 -3.06 1.45; O 2.14 -1.59 -2.77; H -0.53 -3.67 1.14; Si 3.53 -1.01 1.34; Si -2.20 3.29 0.31"}}, "barrier_to_diffusion_eV": {"r²SCAN+rVV10": 0.72, "rev-vdW-DF2": 0.8, "PBE0-D3(BJ)": 0.77, "r²SCAN": 0.78}}, "cell 4": {"search": "The potential tried 71 windows and relaxed 50 hops among 55 sites, in 34,900 force calls. The path repeats after 11.8 Å. DFT was run at 3 of its 6 tops, and at 6 of rival paths.", "highest_top": {"energy_above_the_free_gas_eV": {"r²SCAN+rVV10": 0.47, "rev-vdW-DF2": 0.56, "PBE0-D3(BJ)": 0.47, "r²SCAN": 0.73}, "r²SCAN+rVV10": {"it_is": "the highest of a few structures that were relaxed across the path, as no saddle converged near the proposed one", "zero-point_energy_above_the_free_gas's_eV": 0.06, "gas's_wavenumbers_per_cm": [170, 200, 280, 550, 2720], "gas's_bonds_Å": [1.295], "nearest_contacts_Å": "H···O 1.93, Cl···H 2.36, Cl···H 2.57, H···O 2.68, H···H 2.71, H···Si 2.79", "gas's_Bader_charge": 0.0, "from_its_centre_to_the_untouched_film's_nearest_atom_Å": 1.45, "film's_largest_move_Å": "H 1.14", "film's_strain_energy_eV": 0.41, "film's_bonds_changed": "none", "gas's_atoms_from_its_centre_Å": "Cl -0.03 0.02 -0.01; H 1.08 -0.60 0.23", "film's_atoms_within_4_Å_of_that_centre": "H -1.14 -2.06 0.05; H 1.16 2.26 0.37; O -1.54 2.18 -1.18; C 2.16 2.10 -0.03; O 2.65 -0.51 1.37; O -1.15 0.14 -2.83; C -0.85 -2.90 0.68; O 0.64 -1.55 2.70; H 0.18 -3.15 0.37; Si -0.85 1.72 -2.57; Si 2.12 1.73 -1.84; O 2.47 0.17 -2.21; O 0.70 2.08 -2.53; Si -0.80 -2.24 2.40; O -1.96 -1.13 2.66; Si 3.23 1.00 1.00; O -3.19 1.48 0.76; Si -3.07 1.77 -0.83; Si 2.22 -1.30 2.75; Si -2.66 -0.49 -2.76; O -3.48 0.45 -1.72; O -2.59 -2.01 -2.22"}}, "barrier_to_diffusion_eV": {"r²SCAN+rVV10": 0.98, "rev-vdW-DF2": 1.1, "PBE0-D3(BJ)": 1.01, "r²SCAN": 1.05}}, "cell 5": {"search": "The potential tried 72 windows and relaxed 70 hops among 55 sites, in 44,004 force calls. The path repeats after 12.0 Å. DFT was run at 2 of its 5 tops, and at 2 of rival paths.", "highest_top": {"energy_above_the_free_gas_eV": {"r²SCAN+rVV10": 1.05, "rev-vdW-DF2": 1.07, "PBE0-D3(BJ)": 1.07, "r²SCAN": 1.32}, "r²SCAN+rVV10": {"it_is": "the highest of a few structures that were relaxed across the path, as no saddle converged near the proposed one", "zero-point_energy_above_the_free_gas's_eV": 0.07, "gas's_wavenumbers_per_cm": [200, 230, 480, 720, 2410], "gas's_bonds_Å": [1.314], "nearest_contacts_Å": "H···O 1.61, Cl···H 2.34, Cl···H 2.34, H···Si 2.56, H···H 2.58, Cl···H 2.67", "gas's_Bader_charge": -0.02, "from_its_centre_to_the_untouched_film's_nearest_atom_Å": 0.81, "film's_largest_move_Å": "H 1.98", "film's_strain_energy_eV": 0.75, "film's_bonds_changed": "none", "gas's_atoms_from_its_centre_Å": "Cl 0.03 -0.01 0.00; H -1.22 0.39 0.01", "film's_atoms_within_4_Å_of_that_centre": "H -0.07 0.26 2.33; H 2.23 -0.50 0.64; H -0.48 -0.86 -2.49; H -0.10 -2.66 0.31; H 2.18 1.11 1.33; O -2.54 1.00 -0.66; C -0.61 0.16 -2.87; C -0.92 -0.19 2.85; C 2.86 0.38 0.87; O 2.25 0.53 -1.93; Si 0.94 1.18 -2.67; H -1.81 0.35 2.52; O 0.60 2.57 -1.89; Si -2.26 0.75 -2.30; C -0.90 -3.06 0.95; Si -1.01 -2.04 2.56; Si 3.41 0.90 -0.83; O -2.66 -2.47 -1.16"}}, "barrier_to_diffusion_eV": {"r²SCAN+rVV10": 1.53, "rev-vdW-DF2": 1.53, "PBE0-D3(BJ)": 1.54, "r²SCAN": 1.56}, "the_step_across_that_top_in_r²SCAN+rVV10": {"gas's_move_Å": 6.9, "film's_largest_move_Å": 0.2, "smallest_ring_found_that_the_gas_passes_through": "Si₉C₃O₆", "top_above_the_minima_on_its_two_sides,_at_the_relaxations'_settings_eV": [1.42, 1.52]}}}, "notes_on_the_results": {"doubts": ["The relaxations from the two sides of cell 3's highest top ended in about the same place, so DFT hasn't shown what it joins.", "At cell 3's highest top, no saddle was accepted, and the energy was still rising along the proposed direction, so that value could be too low or too high.", "The relaxations from the two sides of cell 4's highest top ended in about the same place, so DFT hasn't shown what it joins.", "In cell 4, r²SCAN+rVV10 failed at 1 of the proposed tops, which the path then had to avoid, so it may be too high."]}, "run_times": ["r²SCAN+rVV10 relaxation and vibrations of the free gas, in VASP (2 atoms): 303 s on 16 vCPUs (Intel Xeon).", "single points in r²SCAN+rVV10, then rev-vdW-DF2, then r²SCAN, then PBE0-D3(BJ), in VASP, 16 runs (2 to 130 atoms): 176 to 2,116 s each on 16 vCPUs (AMD EPYC, Intel Xeon).", "r²SCAN+rVV10 relaxation of the film alone, in VASP, 9 runs (128 atoms): 177 to 742 s each on 16 vCPUs (AMD EPYC, Intel Xeon).", "the search for sites and paths with the learned potential PET-MAD-S 1.6, 5 runs (130 atoms): 2,406 to 8,567 s each on 16 vCPUs (AMD EPYC, Intel Xeon).", "r²SCAN+rVV10 relaxation of the gas at a site, in VASP, 20 runs (130 atoms): 144 to 566 s each on 16 vCPUs (AMD EPYC, Intel Xeon).", "r²SCAN+rVV10 search for the saddle at a top, in VASP, 23 runs (130 atoms): 343 to 3,326 s each on 16 vCPUs (AMD EPYC, Intel Xeon).", "r²SCAN+rVV10 relaxations from both sides of the highest top, in VASP, 5 runs (130 atoms): 1,304 to 2,245 s each on 16 vCPUs (AMD EPYC, Intel Xeon).", "single points in r²SCAN+rVV10, in VASP, 10 runs (128 atoms): 225 to 791 s each on 16 vCPUs (AMD EPYC, Intel Xeon).", "r²SCAN+rVV10 vibrations of the gas in the held film, in VASP, 10 runs (130 atoms): 647 to 1,040 s each on 16 vCPUs (AMD EPYC, Intel Xeon)."]}